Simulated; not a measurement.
{"formula": "NaMn(SCN)3·3H2O", "space_group": "P-3", "property": "band gap", "method": {"name": "HSE06, without phonons or spin–orbit coupling", "program": "dft", "known_error": "We have no test on such salts of divalent manganese, and in our tests on ten ionic halides without moments, to which it gave 4 to 6 eV, HSE06 was 1.1 to 2.6 eV narrower than the measured band gap."}, "notes": ["Excitations within a partly filled d shell can absorb light far below this gap.", "The remaining notes are on the crystal's structure and ground state.", "r²SCAN+rVV10 can choose the wrong magnetic order, or give one to a crystal that really has none."], "structure": {"cell": {"a": 9.952, "c": 6.155}, "sites": [["Na", "1a", 0, 0, 0], ["Na", "1b", 0, 0, 0.5], ["Mn", "2d", "1/3", "2/3", 0.0311], ["C", "6g", 0.0248, 0.4166, 0.782], ["O", "6g", 0.0214, 0.8306, 0.7582], ["N", "6g", 0.147, 0.4835, 0.8665], ["H", "6g", 0.0718, 0.2706, 0.2579], ["H", "6g", 0.1064, 0.8099, 0.7719], ["S", "6g", 0.1432, 0.678, 0.3369]], "relaxed_in": "r²SCAN+rVV10", "starting_structure": "a measured one from the Crystallography Open Database"}, "values": {"band_gap_eV": 4.38, "gap_type": "direct", "valence_top_at": "Γ", "conduction_bottom_at": "Γ", "least_direct_gap_eV": 4.38}, "ground_state": {"method": "r²SCAN+rVV10", "program": "dft", "energy_above_hull_meV_per_atom": 151, "band_gap_eV": 2.95, "magnetic_order": "antiferromagnetic"}, "notes_on_the_results": {"notes": ["The remaining notes are on the crystal's structure and ground state.", "Its volume ends 6% smaller than in the measured structure from which it began. The calculation leaves out thermal and zero-point expansion."]}, "run_times": {"this_property": ["HSE06 single point with band energies (40 atoms, 18 k-points, bands at 5 k-points, spin-polarised): 2.7 min on 16 vCPUs (AMD EPYC)."]}}